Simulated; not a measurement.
{"formula": "SrLa2Bi2", "space_group": "P4/mbm", "property": "plasma frequency and Fermi velocity", "method": {"name": "r²SCAN+rVV10", "program": "The DFT code and BoltzTraP2 26.3.1", "known_error": "In our tests on 28 metals, its plasma frequencies missed the measured ones by 13% in the median and were mostly too high, most of all in the magnets Fe and FeSn, at 1.7 and 2.6 times the measured."}, "notes": ["BoltzTraP2 interpolated the bands from 287 irreducible k-points. The sums over the Fermi surface are at 300 K, without spin–orbit coupling, averaged over magnetic domains. The plasma frequency is Drude's, unscreened. All electrons are taken to have one mean free path λ, which isn't calculated. Correlations that make electrons heavier are left out.", "These are the figures of the magnetic order that is given, and can change much with that order."], "caution": "Some of these results are doubtful; see the notes after them.", "values": {"plasma_frequency_eV": 1.11, "rms_fermi_velocity_1e5_m_per_s": 2.46, "resistivity_times_mean_free_path_1e-16_ohm_m2": 101, "lowest_plasma_frequency_eV": 1.08, "highest_plasma_frequency_eV": 1.13, "resistivity_times_mean_free_path_along_best_axis_1e-16_ohm_m2": 96.7, "resistivity_times_mean_free_path_along_worst_axis_1e-16_ohm_m2": 112}, "structure": {"cell": {"a": 8.898, "c": 4.458}, "sites": [["Sr", "2a", 0, 0, 0], ["La", "4h", 0.1522, 0.6522, 0.5], ["Bi", "4g", 0.3499, 0.8499, 0]], "relaxed_in": "r²SCAN+rVV10", "starting_structure": "a calculated one from the Alexandria database"}, "ground_state": {"method": "r²SCAN+rVV10", "program": "dft", "energy_above_hull_meV_per_atom": 47, "magnetic_order": "antiferromagnetic"}, "notes_on_the_results": {"notes": ["The plasma frequency is 1.13 eV in the ab plane and 1.08 along c, with a root mean square of 1.11. On their own k-mesh, these sums have 0.28 states per eV and atom at the Fermi level.", "The resistivity times λ is 96.7 × 10⁻¹⁶ Ω m² in the ab plane and 112 along c, with a harmonic mean of 101.", "In this method it has few carriers, whose number rests on a slight overlap of the bands, so these figures are only rough.", "The remaining notes are on the crystal's structure and ground state.", "Only some starts reach its moments, and DFT often gives such a metal moments that the real one lacks, so this one's may not be real.", "In its magnetic order, a distortion strains the crystal by up to 0.4%, which is averaged out in the structure that is given."]}, "run_times": {"this_property": ["r²SCAN+rVV10 single point with band energies, 5 runs (10 atoms, 270 k-points, spin-polarised): from 88 s (bands at 52 k-points) to 2.4 min (bands at 320 k-points) on 16 vCPUs (AMD EPYC), summing to 9.2 min.", "BoltzTraP2, band interpolation and Boltzmann transport, 3 runs (10 atoms, 8 bands): from 2 s (52 irreducible k-points) to 3 s (287 irreducible k-points) on 4 vCPUs (AMD EPYC), summing to 7 s.", "Together these used 2.5 vCPU-hours."]}}